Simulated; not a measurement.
{"formula": "NiRh4ZnGa2", "space_group": "P4/mmm", "property": "magnetic ground state among collinear orders", "method": {"name": "r²SCAN", "program": "dft", "known_error": "On metals of V to Ni other than oxides and halides in our tests, it told rightly whether a magnet has a net moment or is an antiferromagnet in 82 of 96, made strong magnets' net moments 14% too large on average, and gave moments to 13 of 22 that have no magnetic order. Its competing phases and elements may have used any of our builds. Put on one zero, their energies agreed within 0.13 meV per atom in nine of ten, but about one magnetic run in fifty ended in another state."}, "notes": ["The moments are spins alone, and a site's is that within a sphere whose radius is about 0.4 of its atom's shortest bond.", "Moments that are too large can reverse the polarisation's sign, as they do in iron.", "In our tests r²SCAN made most magnetic metals' net moments too large, a few by over half. A weak moment can be several times too large, and even a large one may not be real."], "caution": "Some of these results are doubtful; see the notes after them.", "structure": {"cell": {"a": 4.207, "c": 5.949}, "sites": [["Ni", "1a", 0, 0, 0], ["Rh", "4i", 0, 0.5, 0.2466], ["Zn", "1d", 0.5, 0.5, 0.5], ["Ga", "1b", 0, 0, 0.5], ["Ga", "1c", 0.5, 0.5, 0]], "relaxed_in": "r²SCAN", "starting_structure": "a calculated one from the Open Quantum Materials Database"}, "values": {"magnetic_order": "ferromagnetic", "kind_of_order_is_decided_in_this_method": true, "net_moment_μB_per_formula_unit": 2.22, "magnetisation_T": 0.25, "site_moments_μB": {"Ni": 1.14, "Rh": 0.32}, "spin_polarisation_at_fermi_level_percent": -43, "list_of_orders": [{"order": "parallel spins", "energy_meV_per_magnetic_atom": 0}, {"order": "spins opposed in none of the Ni–Ni pairs at 4.21 Å and 1/6 at 5.95 Å", "energy_meV_per_magnetic_atom": 30}, {"order": "spins opposed in none of the Ni–Ni pairs at 4.21 Å and 1/3 at 5.95 Å", "energy_meV_per_magnetic_atom": 45}, {"order": "spins opposed in all of the Ni–Ni pairs at 4.21 Å and none at 5.95 Å", "energy_meV_per_magnetic_atom": 71}]}, "ground_state": {"method": "r²SCAN", "program": "dft", "energy_above_hull_meV_per_atom": 2}, "notes_on_the_results": {"notes": ["By their coarse meshes of k-points, the list's energies can be several meV off.", "The polarisation is averaged over about 0.1 eV, and is negative since it favours the minority spin.", "This is the lowest state found from nine collinear starts. The list's distances and energies, per Ni, are from rougher runs with fewer k-points, on the structure relaxed from parallel spins. With the two compared states relaxed and with the full k-points, the best other state of short period (spins opposed in none of the pairs at 4.21 Å and 1/3 at 5.95 Å) lies 42 meV per Ni higher. An order that turns over less often, as with two layers up and two down, or unevenly, as with one spin in four, lies closer to parallel spins, at +30 meV per Ni in the rougher runs, but isn't counted as the best other state. The list leaves out further states, from +96 up."]}}